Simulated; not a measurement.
{"formula": "DyAl3Cl12", "space_group": "P3_112", "property": "point defect", "of": {"defect": "Mg on Al's site", "site": ["Al", "3b", 0.9286, 0.0714, "5/6"]}, "method": {"name": "r²SCAN+rVV10 supercell at one k-point, searched from several starting structures in PBEsol, corrected for its size, and set against HSE06's band edges", "program": "VASP 6.6.1, with our DFT code for the band edges and the permittivity, and pydefect 0.10.1 for the correction", "known_error": "Twenty-four acceptors' levels were 0.26 eV from measured ones on average, and mostly too deep, and localised holes were up to 0.8 eV too deep; formation energies were 0.5 eV off for Schottky and Frenkel pairs, nearly all in halides, and a like calculation of neutral oxygen vacancies was 0.8 eV off."}, "notes": ["The remaining notes are on the crystal's structure and ground state.", "Dy is calculated as trivalent, with its 4f electrons held in the core, so their moment and levels are left out. Its PAW file is pslibrary's, regenerated with an added f projector that was set by agreement with VASP.", "The gap in r²SCAN+rVV10 is usually too narrow, but the 4f levels that are left out, above all Pr's and Tb's, can really lie inside a wide gap, and make the real one narrower still."], "caution": "Some of these results are doubtful; see the notes after them.", "values": {"host_band_gap_eV": 5.7, "stable_charges": [0, -1], "further_charges_may_be_stable": true, "transition_levels": [{"charges": "0/-1", "above_valence_band_eV": 1.78, "below_conduction_band_eV": 3.92, "kind": "hole localised at the defect"}], "formation_energy_with_fermi_level_at_valence_band_top_eV": {"0": 1.46, "-1": 3.23}, "formation_energy_with_fermi_level_in_mid_gap_eV": 0.38, "growth_for_these_energies": {"favours_the_defect": "most", "chemical_potentials_from_elements_at_0_K_eV": {"Mg": -4.29, "Al": -3.82}, "in_equilibrium_with": ["the phases into which the crystal would decompose, in its place", "Cl₂ gas at 1000 K and 1 bar", "solid AlCl₃ from the Materials Project", "solid MgCl₂ from the Materials Project"]}, "unpaired_electrons": {"0": 1, "-1": 0}, "capture_of_a_carrier": {"charge_before": 0, "captures": "electron", "zero_phonon_line_eV": 3.93, "relaxation_energy_eV": 2.37, "mean_phonon_energy_meV": 28, "huang_rhys_factor": 85.3, "classical_barrier_to_nonradiative_capture_eV": 0.25, "emission_peak_if_radiative_eV": 1.55, "emission_width_at_300_K_eV": 0.86}}, "structure": {"cell": {"a": 10.331, "c": 15.305}, "sites": [["Dy", "3a", 0.1689, 0.8311, "1/3"], ["Al", "3b", 0.9286, 0.0714, "5/6"], ["Al", "6c", 0.0305, 0.4434, 0.2653], ["Cl", "6c", 0.0092, 0.1754, 0.5147], ["Cl", "6c", 0.0208, 0.4775, 0.6087], ["Cl", "6c", 0.1589, 0.3401, 0.2846], ["Cl", "6c", 0.1616, 0.5028, 0.8041], ["Cl", "6c", 0.2796, 0.1297, 0.3849], ["Cl", "6c", 0.5007, 0.1808, 0.8753]], "relaxed_in": "r²SCAN+rVV10", "starting_structure": "a measured one from the Crystallography Open Database"}, "ground_state": {"method": "r²SCAN+rVV10", "program": "our DFT code", "energy_above_hull_meV_per_atom": 39, "magnetic_order_without_4f_moments": "none"}, "notes_on_the_results": {"notes": ["Charges from +1 to −1 were calculated, in a supercell of 48 atoms whose images lie 10.3 Å apart. There, at one mean-value k-point, away from Γ, VASP relaxed eleven defect structures with PBEsol, and then, with r²SCAN+rVV10, the best at each charge that the defect held. A relaxation stops, often at its first step in the second functional, once it is predicted to gain under 4 meV more in the first or 8 meV in the second, and that gain is counted. One that runs out of steps may have up to 50 meV left. The size correction (after Kumagai and Oba) uses a static permittivity taken as 3.9. In our DFT code's perturbation theory with r²SCAN a polar vibration is too near zero in frequency to fix the permittivity, and that vibration is taken as real and very soft. Of two sites it is on the one that is lowest at a charge of −1, by 0.52 eV in PBEsol. Its other charges were started only there, and on another site its levels may differ.", "Aligned by the mean electrostatic potential, HSE06's valence-band top lies 0.61 eV below r²SCAN+rVV10's, and its conduction-band bottom 0.33 eV above r²SCAN+rVV10's, whose gap is 4.76 eV with the supercell's settings. The 4f electrons of Dy are held in the core, so any band edge, level or trapping that they would bring is left out. Unless it is said below, a deep level stays put while those edges move, so its depth changes by that edge's shift.", "At the level (0/−1) the hole is localised on a pair of Cl that were 3.59 Å apart. Its energy is taken from the orbital that it empties, in the distorted cell with that orbital filled, since r²SCAN would spread it out, and moves with the valence-band top from r²SCAN to HSE06. It isn't known whether the defect can turn positive, since no starting structure put a second hole into the first one's distortion.", "At a charge of −1, it has 4 Cl at 2.32 Å, where Al had 4 Cl at 2.15 Å. At a charge of 0 the defect has the localised hole. It is shared by two Cl, which close from 3.59 to 2.64 Å and hold 50% and 47% of its orbital.", "The competing phases have Dy only as trivalent, so a real phase with another valence could raise the defect's least cost. These energies put the crystal 39 meV per atom above its competing phases of other formulas, so it is taken as level with them, which narrows the chemical potentials' range or fixes them.", "At a charge of 0 the defect can capture an electron from the conduction-band bottom, which frees 3.93 eV. The atoms then move, by 13.8 amu^½ Å in mass-weighted distance, and give 2.37 eV to phonons, so the emission peaks at 1.55 eV. Of that relaxation, 0.27 eV is the correction for the cell's size, mostly for the ions' polarisation beyond it. The motion and its forces are only those within the cell. By the forces that set off that motion, the phonons' mean energy is 28 meV, and so the Huang–Rhys factor is 85. That makes the band 0.61 eV wide at half its height in the cold, and 0.86 eV at 300 K. The two states' parabolas cross 0.25 eV up, which is the classical barrier to capture without light. Any error in HSE06's gap passes into these energies. Stiff modes rule the phonons' mean energy, so the Huang–Rhys factor is a lower bound. The electron is taken from its band's edge, though by this method it first traps itself in this crystal, by 0.53 eV, which would lower the zero-phonon line by as much. In our tests in GaN, this method's emission peaks were 0.15 to 0.9 eV too low.", "By this method a hole also traps itself in the perfect crystal, by 1.08 eV, so no more than the rest of its depth binds it to the defect.", "Cl₂ is taken as no richer than at 1000 K and 1 bar, and all else is at 0 K. With the Fermi level less than 2.47 eV below the conduction-band bottom its energy is below zero, so it would form until it had pushed the Fermi level back.", "Only the nearest neighbours are listed, so longer bonds may be left out. HSE06 often makes so wide a gap too narrow, by a few tenths of an eV or, in the widest, by over 2 eV, so levels may lie further from one edge or both than is given, and one just inside the true gap may be missed. The edges' error also passes into the formation energies of charged states, and of those with a shallow or localised carrier.", "The remaining notes are on the crystal's structure and ground state.", "Its volume ends 5% smaller than in the measured structure from which it began. The calculation leaves out thermal and zero-point expansion."]}, "run_times": {"this_property": ["Our DFT code, r²SCAN single point (48 atoms, 12 k-points): 48 s on 4 vCPUs (AMD EPYC).", "Our DFT code, r²SCAN single point (48 atoms, 48 k-points): 26 s on 16 vCPUs (AMD EPYC).", "Our DFT code, r²SCAN single point with band energies, 3 runs (48 atoms): from 18 s (12 k-points, bands at 3 k-points) to 33 s (12 k-points, bands at 18 k-points) on 16 vCPUs (AMD EPYC), summing to 70 s.", "Our DFT code, HSE06 single point (48 atoms, 3 k-points): 2.0 min on 32 vCPUs (AMD EPYC).", "Our DFT code, r²SCAN DFPT Γ-point phonons, permittivity and Born charges with their ground state (48 atoms, 12 k-points): 90 min on 16 vCPUs (AMD EPYC).", "pydefect, finite-size charge corrections, 15 runs: 1 to 2 s each on 4 vCPUs (AMD EPYC), summing to 29 s.", "Its runs, timed or not, include those on the perfect crystal, and any on an element, but not those behind its hull of competing phases."]}}